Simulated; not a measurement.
{"step": "SiH4* + Br* → SiH3* + HBr*", "face": "W(110)", "about": "Part of a network of reactions for the thermal atomic layer deposition of W on itself. The slab was cut from the crystal at rev-vdW-DF2's lattice (a = 3.172 Å), and is 6.7 Å thick, with its lowest 50% of atoms held. In rev-vdW-DF2's tests of this slab with Cl, CO and an adatom, a finer k-mesh than the energies' moved an energy of adsorption by up to 0.04 eV (2.1%), a wider cell (where the site was the same) by 0.010 eV (0.5%), and more held layers by 0.02 eV (0.8%), where the percentages are of those energies' mean size.", "method": "Plane-wave PAW DFT in our DFT code. rev-vdW-DF2 made the structures and vibrations, from starts that learned potentials proposed, and r²SCAN+rVV10, optB88-vdW and RPBE are single points on those structures. optB88-vdW is close kin to rev-vdW-DF2, so their agreement shows little, and RPBE has no dispersion, so it binds large fragments too weakly. A star marks what is adsorbed. Each fragment is alone in its cell on a clean face, where a film that grows is crowded and rough. Energies are electronic, with no zero-point energy unless they say so. The slab is W64, with its lowest 32 atoms held, in a cell of 1.14 nm² by 22.5 Å, with a dipole correction. Its k-mesh is 3×3 for structures and 3×3 for energies, which are extrapolated from a Gaussian smearing of 0.2 eV. Each energy had a search for lower electronic states. rev-vdW-DF2's also tested for a magnet, and the other methods have spin only where it found one. Reactants and products are each at their lowest found, and apart, from runs that aren't among those timed here. For a metal complex that any cycle doses, a whole silane, H2, O2, O3 and N2O, that is only among the forms in which it lands from the gas.", "search": "The learned potential PET-MAD began 36 scans and 80 guesses with the bonds half made, and refined the lowest.", "known_errors": ["Against 9 binding energies of H, O and small molecules on Ru, Rh and Ir, derived from measurements, the mean absolute error was 0.33 eV (29% of the mean size) in rev-vdW-DF2, 0.49 (43%) in r²SCAN+rVV10, 0.33 (29%) in optB88-vdW and 0.29 (25%) in RPBE. In rev-vdW-DF2, all of them were too strong. RPBE's error is mostly that of NH₃ and two alkanes, which it binds too weakly or not at all. In rev-vdW-DF2, 7 differences between them of over 0.2 eV (0.61 on average) were 25% off, and 100% had the right sign. So rev-vdW-DF2 missed our pass mark (0.2 eV and 25%, with differences under 50% off and 85% right in sign). Trends between faces are barely tested. No measured case had a halogen, a precursor or a large ligand, or was on Mo or a compound.", "A random 162 steps were searched again on PET-MAD alone, about three times as hard and from another seed. In rev-vdW-DF2 its top was over 0.1 eV lower (about 14% of a typical barrier) in 24, and that much higher in 11. Only 10 of the lower ones were converged saddles that lead to the products, and those were at most 0.5 eV lower.", "As a test of the program alone, VASP made r²SCAN+rVV10 single points on the same structures for 1099 steps of smaller fragments without spin. Its barriers differed from our DFT code's by a mean 0.004 eV (0.6% of their mean size), and by at most 0.03."], "outcome": "Its barrier is unknown, which doesn't show that the step is slow. The search with the potential found no path from these reactants to these products.", "reaction_energy_eV": {"rev-vdW-DF2": 2.14, "r²SCAN+rVV10": 2.38, "optB88-vdW": 2.09, "RPBE": 1.98, "range": "0.40 eV, 19% of their mean size (0.29 eV without RPBE)", "signs": "agree"}, "run_times": ["a search for a fragment's poses with the learned potential PET-MAD (69 atoms): 227 s on 16 vCPUs (AMD EPYC).", "a search for a step's saddles with the learned potential PET-MAD (70 atoms): 693 s on 16 vCPUs (Intel Xeon)."]}